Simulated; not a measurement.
{"material": "amorphous Zr₈₆Ba₁₄ oxide", "family": "optical oxide films and glasses", "design": {"base": "Zr", "second": "Ba", "second_percent": 14, "third": null, "third_percent": 0, "fourth": null, "fourth_percent": 0}, "nominal_atomic_percent": {"Ba": 4.9, "O": 65.03, "Zr": 30.07}, "method": "One cell of this glass, which learned potentials quenched from the melt and DFT then relaxed. One cell's values scatter about the glass's. Springs kept the hot anions from pairing. So fast a quench leaves more disorder than a real glass has, and the composition may really crystallise or unmix. VASP then calculated the cells in r²SCAN+rVV10 at one k-point, without spin. A cell counts as relaxed if no force is over 0.15 eV/Å. A learned potential proposes how the ions follow a strain or a field, and directions in which it slides are pinned. That can leave one cell's modulus a fifth too high. The moduli are Voigt's averages, an upper bound. Neighbours are counted within 1.32 times the cation's usual distance to its three nearest anions, and their means are over the cations. The mean bond length averages each kind of bond's median. The formation energy is from the elements' crystals and molecules, whose runs had their own cutoff and k-meshes, with no correction. The electrons' responses are plain r²SCAN's. The spectrum is of independent electrons on a finer mesh, with the empty bands raised by HSE06's shift. Tauc's line is fitted where α is 30,000 to 200,000 per cm, and no gap is given where it ends well below the cells' lowest transitions. The index is at 633 nm, from ε∞ in a finite field, with that spectrum's dispersion.", "check_against_measurements": {"summary": "Against measurements on dense films and bulk glasses of oxides and oxynitrides, this method's mean error, and its root-mean-square error in a change, were: density 1% low and 5% (45 cases); Young's modulus 18% low and 21% (29 cases); index 1% high and 3% (34 cases); dielectric constant κ 3% low and 37% (76 cases); Tauc gap 13% low and 23% (31 cases, and 1 with no value). Over amorphous materials of all sorts, they were 1% high and 2% for 50 bond lengths, and 1% high and 13% for 53 coordination numbers. No formation energy or thermal conductivity was compared.", "properties": {"density": {"bar": "met", "least_change_taken_as_resolved": "12%"}, "Young's modulus": {"bar": "missed, with an error in a change of 21% (23% among films), against a bar of 11% and 64% for predicting no change", "least_change_taken_as_resolved": "26%"}, "refractive index": {"bar": "missed, with an error in a change of 4.1% among films, against a bar of 3.5% and 19% for predicting no change", "least_change_taken_as_resolved": "7%"}, "dielectric constant κ": {"bar": "missed, with an error in a change of 37% (45% among films), against a bar of 15% and 90% for predicting no change", "least_change_taken_as_resolved": "57%"}, "Tauc gap": {"bar": "missed, with an error in a change of 23%, against a bar of 9% and 39% for predicting no change", "least_change_taken_as_resolved": "26%"}, "mean bond length": {"bar": "missed, with an error in a change of 2.7% among films, against a bar of 2% and 22% for predicting no change", "least_change_taken_as_resolved": "4%"}, "mean coordination number": {"bar": "missed, with an error in a change of 13% (15% among films), against a bar of 10% and 69% for predicting no change", "least_change_taken_as_resolved": "17%"}}}, "known_limit": "In the comparison with measurements, five of nine films with much La or Zr had a calculated κ of 1.6 to 1.8 times the measured one, though two of LaLuO₃ had a third too little. So a rise in κ that comes from adding either may not be real.", "atoms_in_the_cell": {"Ba": 5, "O": 65, "Zr": 30}, "density_g_per_cm3": 5.387, "youngs_modulus_gpa": 123.619, "mean_coordination": 6.543, "mean_bond_length_angstrom": 2.222, "formation_energy_ev_per_atom": -3.633, "static_dielectric_constant": 18.644, "refractive_index": 2.106, "tauc_gap_ev": 5.113, "bulk_modulus_gpa": 109.875, "shear_modulus_gpa": 47.093, "electronic_dielectric_constant": 4.291, "hse06_gap_between_levels_at_gamma_ev": 4.934, "failures": [], "structure_from_the_learned_potential": {"cubic_cell_side_angstrom": 11.194, "positions_angstrom": {"Ba": [[0.82, 3.612, 5.134], [5.001, 3.009, 7.176], [1.205, 2.046, 9.154], [4.023, 5.869, 3.967], [9.84, 3.652, 0.387]], "O": [[8.411, 4.923, 3.529], [6.408, 2.469, 2.474], [2.778, 0.056, 10.153], [6.26, 7.969, 1.458], [9.815, 7.8, 6.241], [0.059, 1.012, 4.593], [5.368, 0.928, 8.828], [3.65, 9.28, 0.84], [8.311, 7.644, 3.717], [7.351, 10.799, 9.734], [11.013, 9.423, 4.134], [3.808, 7.444, 6.036], [9.813, 5.993, 1.385], [8.679, 8.134, 0.99], [5.32, 2.966, 4.731], [1.813, 9.54, 5.683], [6.303, 10.622, 0.954], [7.659, 9.482, 7.557], [5.072, 9.609, 10.087], [3.766, 9.627, 7.887], [1.024, 9.033, 10.956], [7.299, 5.046, 0.32], [7.674, 4.518, 5.988], [10.356, 3.821, 9.029], [4.667, 5.182, 10.929], [2.313, 3.564, 11.09], [7.395, 7.219, 6.268], [1.291, 10.561, 2.165], [2.272, 1.878, 3.588], [8.714, 1.579, 8.676], [1.982, 4.799, 8.714], [0.803, 4.1, 2.423], [10.279, 2.426, 6.575], [1.67, 7.302, 3.662], [8.674, 1.864, 3.587], [7.75, 2.041, 6.033], [10.11, 5.065, 6.715], [10.781, 6.178, 4.323], [6.835, 7.575, 9.576], [3.352, 9.299, 3.418], [0.421, 5.935, 10.626], [5.783, 0.07, 3.279], [4.996, 5.423, 8.177], [2.241, 6.557, 1.294], [2.977, 7.193, 9.44], [8.325, 10.363, 4.128], [10.866, 0.026, 9.775], [3.858, 3.583, 2.302], [5.713, 10.204, 6.186], [6.981, 3.498, 8.931], [10.424, 7.299, 8.899], [8.095, 1.703, 0.478], [9.847, 10.749, 6.829], [8.228, 5.67, 8.528], [9.096, 8.985, 9.892], [5.409, 2.231, 11.094], [3.128, 4.598, 6.101], [5.645, 8.571, 4.237], [1.203, 6.686, 6.943], [3.653, 1.003, 1.599], [0.538, 1.634, 0.672], [3.515, 0.265, 4.959], [9.481, 10.731, 1.566], [11.142, 8.134, 1.804], [6.045, 5.33, 2.604]], "Zr": [[1.547, 11.044, 4.182], [3.9, 9.396, 5.587], [7.087, 1.715, 9.923], [0.079, 5.546, 8.422], [7.732, 6.329, 2.004], [8.542, 7.614, 8.081], [9.444, 0.941, 5.467], [5.509, 3.971, 1.187], [2.071, 2.637, 1.674], [0.378, 6.064, 2.468], [7.196, 9.016, 10.986], [5.194, 9.436, 2.412], [9.238, 10.807, 8.683], [7.591, 0.789, 2.234], [3.055, 9.172, 9.802], [7.254, 9.028, 5.38], [9.526, 9.124, 2.903], [0.533, 7.888, 5.418], [4.394, 1.605, 3.559], [2.047, 8.609, 1.94], [4.477, 0.385, 11.12], [5.756, 10.266, 8.24], [8.824, 3.523, 7.535], [6.431, 5.503, 9.549], [0.061, 10.924, 0.535], [10.485, 7.633, 10.997], [7.326, 3.273, 4.354], [3.205, 6.086, 7.397], [8.874, 6.061, 5.267], [2.591, 5.525, 10.701]]}}, "structure_relaxed_by_dft": {"cubic_cell_side_angstrom": 11.122, "positions_angstrom": {"Ba": [[0.803, 3.61, 5.08], [4.949, 2.947, 7.12], [1.204, 2.041, 8.987], [4.024, 5.8, 3.938], [9.778, 3.591, 0.399]], "O": [[8.497, 4.887, 3.496], [6.309, 2.385, 2.467], [2.715, 0.031, 10.11], [6.205, 7.871, 1.481], [9.75, 7.792, 6.196], [0.042, 1.04, 4.534], [5.29, 0.903, 8.823], [3.617, 9.194, 0.844], [8.274, 7.608, 3.703], [7.304, 10.717, 9.685], [10.987, 9.373, 4.081], [3.727, 7.394, 5.969], [9.753, 5.946, 1.355], [8.626, 8.077, 1.002], [5.241, 3.022, 4.692], [1.783, 9.529, 5.713], [6.248, 10.533, 0.972], [7.622, 9.422, 7.51], [5.03, 9.522, 10.039], [3.754, 9.521, 7.835], [1.01, 8.951, 10.858], [7.243, 5.0, 0.351], [7.578, 4.545, 5.925], [10.281, 3.763, 8.972], [4.655, 5.169, 10.884], [2.364, 3.485, 10.975], [7.34, 7.183, 6.244], [1.272, 10.522, 2.115], [2.262, 1.878, 3.572], [8.621, 1.555, 8.566], [1.972, 4.726, 8.654], [0.793, 4.051, 2.376], [10.208, 2.428, 6.532], [1.706, 7.267, 3.644], [8.618, 1.925, 3.531], [7.649, 2.083, 5.965], [10.032, 5.049, 6.67], [10.77, 6.143, 4.318], [6.767, 7.53, 9.499], [3.297, 9.34, 3.433], [0.419, 5.872, 10.548], [5.744, 0.036, 3.32], [4.966, 5.369, 8.116], [2.223, 6.504, 1.293], [2.959, 7.11, 9.366], [8.262, 10.341, 4.031], [10.817, 0.019, 9.628], [3.82, 3.59, 2.278], [5.7, 10.183, 6.153], [6.927, 3.482, 8.877], [10.396, 7.281, 8.811], [8.017, 1.693, 0.491], [9.736, 10.683, 6.709], [8.21, 5.625, 8.518], [9.032, 8.916, 9.832], [5.354, 2.228, 11.025], [3.086, 4.544, 6.064], [5.592, 8.501, 4.246], [1.182, 6.631, 6.917], [3.64, 0.987, 1.602], [0.519, 1.654, 0.595], [3.48, 0.325, 5.025], [9.425, 10.666, 1.51], [11.07, 8.069, 1.791], [6.133, 5.126, 2.74]], "Zr": [[1.538, 10.995, 4.158], [3.872, 9.367, 5.6], [7.04, 1.698, 9.867], [0.081, 5.492, 8.383], [7.72, 6.266, 2.004], [8.503, 7.56, 8.033], [9.347, 0.996, 5.393], [5.489, 3.906, 1.188], [2.062, 2.589, 1.638], [0.389, 6.016, 2.445], [7.134, 8.94, 10.929], [5.142, 9.365, 2.43], [9.172, 10.728, 8.578], [7.546, 0.743, 2.268], [3.012, 9.076, 9.762], [7.234, 8.99, 5.353], [9.487, 9.074, 2.855], [0.566, 7.857, 5.405], [4.372, 1.605, 3.56], [2.022, 8.563, 1.967], [4.443, 0.361, 11.04], [5.725, 10.178, 8.2], [8.727, 3.518, 7.477], [6.377, 5.466, 9.501], [0.076, 10.872, 0.467], [10.424, 7.583, 10.904], [7.24, 3.354, 4.253], [3.182, 6.041, 7.345], [8.843, 6.038, 5.235], [2.587, 5.454, 10.636]]}}, "run_times": ["melt and quench on the learned potential PET-MAD-S 1.6 (with VASP's single points, to correct its pressure), 6 runs (100 atoms): 6,893 to 9,572 s each on 4 vCPUs (AMD EPYC).", "r²SCAN+rVV10 relaxation in VASP, 6 runs (100 atoms): 499 to 1,782 s each on 16 vCPUs (AMD EPYC, Intel Xeon).", "r²SCAN response to a field in VASP, 4 runs (100 atoms): 2,484 to 2,811 s each on 16 vCPUs (AMD EPYC).", "r²SCAN+rVV10 force constants in VASP, 4 runs (100 atoms): 544 to 877 s each on 16 vCPUs (AMD EPYC, Intel Xeon).", "r²SCAN+rVV10 elastic constants in VASP, 6 runs (100 atoms): 800 to 1,461 s each on 16 vCPUs (AMD EPYC, Intel Xeon).", "HSE06 levels in VASP, 4 runs (100 atoms): 276 to 502 s each on 16 vCPUs (AMD EPYC, Intel Xeon).", "r²SCAN optical spectrum in VASP, 4 runs (100 atoms): 848 to 1,256 s each on 16 vCPUs (AMD EPYC)."]}